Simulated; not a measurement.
{"formula": "FrLi2I3", "space_group": "P-4m2", "property": "refractive index and optical absorption", "method": {"name": "r²SCAN+rVV10 by independent particles, moved to HSE06's gap, without excitons, local fields, phonons or spin–orbit coupling", "program": "dft", "known_error": "In our tests on 54 crystals with direct gaps over 1.2 eV, it missed the refractive index measured below the gap by 3% on average, while Abbe numbers were about a quarter too high, and absorption near the edge was often only half the measured."}, "notes": ["If p, d or f levels of I form a band edge, spin–orbit coupling mixes them, which can shrink the spread between polarisations.", "The onsets rest on HSE06's gap, which is too narrow in such halides, and leave out excitons, which lower a real edge and so take back part of that error. In our tests on five, that gap lay from 1.5 eV under the measured edge of absorption to 0.3 above it.", "The remaining notes are on the crystal's structure and ground state.", "Nearly all the compounds of Fr from which the hull is built are copies of like elements' compounds, so a missing competing phase is likelier than usual.", "The gap of a halide in r²SCAN+rVV10 is typically 25 to 35% too narrow, by our tests.", "With spin–orbit coupling a gap in r²SCAN+rVV10 is usually too narrow, so it needn't be nearer the real one than the gap without."], "caution": "Some of these results are doubtful; see the notes after them.", "structure": {"cell": {"a": 4.573, "c": 10.793}, "sites": [["Fr", "1a", 0, 0, 0], ["Li", "2g", 0, 0.5, 0.3586], ["I", "1d", 0, 0, 0.5], ["I", "2f", 0.5, 0.5, 0.2106]], "relaxed_in": "r²SCAN+rVV10", "starting_structure": "a guess, made by putting other elements into another crystal's structure, with its cell estimated from like compounds, by learned potentials and a fit to DFT's volumes"}, "values": {"refractive_index_at_long_wavelengths": 1.84, "electronic_permittivity": 3.38, "refractive_index_at_589_nm": 1.88, "birefringence_at_long_wavelengths": 0.002, "birefringence_at_589_nm": 0.002, "abbe_number": 27, "onset_of_direct_absorption_at_1_per_μm_eV": 4.94, "onset_above_band_gap_eV": 0.04, "onset_of_direct_absorption_at_10_per_μm_eV": 5.76, "direct_absorption_at_589_nm_per_μm": 0, "efficiency_of_an_ideal_solar_cell_0.5_μm_thick_by_direct_absorption_percent": 0.0}, "ground_state": {"method": "r²SCAN+rVV10", "program": "dft", "energy_above_hull_meV_per_atom": 9, "magnetic_order": "none"}, "notes_on_the_results": {"notes": ["Every transition is moved up by 0.41 eV, which makes the least direct gap 4.89 eV, as in HSE06. That is also its band gap.", "The transition across r²SCAN+rVV10's least direct gap, at Γ, is allowed: its Kane energy 2|p|²/m is 4.74 eV, as a mean over polarisations (7.1 across c and 0.00 along c). That is summed over the 2 transitions within about 0.03 eV of the lowest. Another strong transition lies only 0.08 eV higher, and isn't counted.", "Some polarisation reaches 1 per μm at 4.92 eV, and at 5.00 eV all of them do, a spread of 0.08 eV. By axis, it is first reached at 4.92 eV across c and 5.00 eV along c.", "Up to 12 eV, the mean ε₂, smoothed by 0.1 eV, has peaks of 6.2 at 6.9 eV, 6.7 at 8.2 eV and 2.6 at 11.6 eV.", "Spin–orbit coupling, which is left out, narrows the least direct gap by 0.34 eV, and may move the onsets by as much.", "The remaining notes are on the crystal's structure and ground state.", "The crystal lies 9 meV per atom above another structure of this formula, one built by analogy with a form of CsLi₂I₃, in space group Cmcm."]}, "run_times": {"this_property": ["HSE06 single point with band energies (6 atoms, 32 k-points, bands at 1 k-point): 13 s on 16 vCPUs (Intel Xeon).", "r²SCAN+rVV10 single point with independent-particle optics, 2 runs (6 atoms, 72 k-points): 37 s (1 k-point for the optics, 19 empty bands) and 1.9 min (39 empty bands, k·p interpolation between the k-points) on 4 vCPUs (Intel Xeon).", "Together these used 14 vCPU-minutes."]}}